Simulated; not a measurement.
{"formula": "Sr3CuTa2O9", "space_group": "C2/m", "property": "dielectric response", "method": {"name": "r²SCAN finite displacements for the vibrations and the Born charges, by forces and Berry phases, and HSE06 perturbation theory for the electronic permittivity, at 0 K, in its magnetic order", "program": "dft", "known_error": "In our tests of this method on magnetic insulators in which HSE06 gave a value, most of them with a U, the electronic permittivity was typically 5% from the measured one (12 crystals, whose mean errors reached 10%), and the static one typically 7% (15, many measured at room temperature, whose mean errors reached 21%)."}, "notes": ["Perturbation theory here doesn't take r²SCAN with spin, so the electronic permittivity is HSE06's, on the same structure.", "The indices and the reflectance, at normal incidence, hold well below the gap and above the vibrations, and the polarisability is by Clausius and Mossotti's relation. A single permittivity is a mean over directions, and the single index and the reflectance follow from the mean electronic permittivity. The principal indices are listed lowest first, and the birefringence is their spread.", "Tensors have x along a and y in the plane of a and b, and a Born tensor is that of the atom at its site's listed position, with a row for each direction of the field. An element's sites are numbered in the structure's order.", "The listed frequencies are harmonic, at Γ and transverse, with each degenerate set given once, and a negative one is imaginary. Stability away from Γ wasn't calculated.", "The values leave out spin–orbit coupling.", "The remaining notes are on the crystal's structure and ground state.", "r²SCAN can choose the wrong magnetic order, or give one to a crystal that really has none."], "caution": "Some of these results are doubtful; see the notes after them.", "structure": {"cell": {"a": 9.697, "b": 5.719, "c": 6.972, "beta": 92.62}, "sites": [["Sr", "2a", 0, 0, 0], ["Sr", "4i", 0.3361, 0, 0.3383], ["Cu", "2c", 0, 0, 0.5], ["Ta", "4i", 0.3265, 0, 0.8218], ["O", "2b", 0, 0.5, 0], ["O", "4e", 0.25, 0.25, 0], ["O", "4i", 0.1486, 0, 0.6884], ["O", "8j", 0.1014, 0.2592, 0.3343]], "relaxed_in": "r²SCAN", "starting_structure": "a calculated one from the Alexandria database"}, "values": {"static_permittivity": null, "electronic_permittivity": 4.12, "ionic_permittivity": null, "refractive_index": 2.03, "principal_refractive_indices": [2.017, 2.024, 2.045], "birefringence": 0.028, "reflectance_below_the_gap": 0.115, "electronic_polarisability_Å3_per_formula_unit": 23.5, "static_permittivity_tensor": null, "electronic_permittivity_tensor": [[4.16, 0, 0.05], [0, 4.1, 0], [0.05, 0, 4.09]], "born_charges_e": [{"site": "Sr1", "mean": 2.56, "tensor": [[2.74, 0, -0.09], [0, 2.67, 0], [-0.1, 0, 2.26]]}, {"site": "Sr2", "mean": 2.57, "tensor": [[2.44, 0, -0.04], [0, 2.53, 0], [0.05, 0, 2.73]]}, {"site": "Cu", "mean": 2.51, "tensor": [[2.6, 0, 0.13], [0, 2.36, 0], [0.06, 0, 2.56]]}, {"site": "Ta", "mean": 6.8, "tensor": [[7.01, 0, 0.1], [0, 6.81, 0], [0.17, 0, 6.57]]}, {"site": "O1", "mean": -2.91, "tensor": [[-4.11, 0, -1.91], [0, -1.69, 0], [-1.63, 0, -2.93]]}, {"site": "O2", "mean": -2.95, "tensor": [[-2.33, 0.88, 0.75], [0.99, -3.52, -1.49], [0.78, -1.42, -2.99]]}, {"site": "O3", "mean": -2.51, "tensor": [[-3.51, 0, -0.97], [0, -1.66, 0], [-1.21, 0, -2.34]]}, {"site": "O4", "mean": -2.49, "tensor": [[-2.11, -0.61, 0.55], [-0.58, -2.91, 0.83], [0.52, 0.79, -2.46]]}], "infrared_active_frequencies_cm-1": [-63, -29, 43, 89, 96, 99, 101, 114, 130, 172, 183, 209, 211, 212, 238, 242, 272, 297, 405, 410, 429, 579, 581, 621, 660, 688, 872], "permittivity_that_each_adds": null, "other_optical_frequencies_cm-1": [38, 85, 86, 91, 113, 119, 220, 238, 243, 364, 365, 421, 528, 657, 845], "highest_polar_longitudinal_frequency_cm-1": 874}, "ground_state": {"method": "r²SCAN", "program": "dft", "energy_above_hull_meV_per_atom": 17, "magnetic_order": "antiferromagnetic"}, "notes_on_the_results": {"notes": ["The static permittivity is too unsure to count as a result. A vibration at Γ is imaginary, at 63i cm⁻¹, so in r²SCAN the crystal would distort, unless zero-point motion or heat holds it. The ions' response holds only at a minimum. Moving the atoms along the vibration at 63i cm⁻¹ would lower the space group to C2. From the electrons and the real vibrations alone, the static permittivity would be 49.4 along b, and from 36.8 to 41.9 in the plane of a and c, with a mean of 42.7. That leaves out a polar vibration that came out imaginary or at zero, so a real crystal's value may be far higher for a field along that vibration's dipole.", "The lowest optical vibration's kinetic energy is 98% O, and the highest one's 99% O.", "By site, the lowest vibration's kinetic energy is 46% O4, 35% O2 and 10% O3.", "Where the gap without exact exchange is narrow or closed, as it is here, HSE06's electronic permittivity can be far off.", "Whether it has a gap depends on its magnetic state, since it is a metal in at least one other that was tried.", "The structure's symmetry forbids piezoelectricity.", "For comparison, the crystal was relaxed again and calculated wholly in PBEsol, with a U of 7 eV on Cu. Its volume there is 0.8% smaller. Its gap on the k-mesh is then 2.21 eV. That gives a mean electronic permittivity of 4.86 and no firm static one, with the lowest vibration at 81i cm⁻¹. That relaxation, and any run in PBEsol with phonons or Berry phases, count in this record's times, but not in its values.", "The remaining notes are on the crystal's structure and ground state.", "The crystal's relaxation began in space group P-3m1 with 15 atoms in the primitive cell, and didn't keep that symmetry.", "Without a U, the gap in r²SCAN of a compound with moments on an open d shell can be several times too narrow."]}, "run_times": {"this_property": ["r²SCAN finite-difference Γ-point phonons with their ground state (30 atoms, 72 k-points, spin-polarised): 47 min on 16 vCPUs (Intel Xeon).", "r²SCAN single point with Berry-phase polarisation, 28 runs (30 atoms, 7×7×7 k-mesh, spin-polarised): 40 s to 6.9 min each on 16 vCPUs, summing to 1.9 h.", "HSE06 single point (30 atoms, 24 k-points, spin-polarised): 2.9 min on 16 vCPUs (Intel Xeon).", "HSE06 DFPT permittivity and Born charges with their ground state (30 atoms, 24 k-points, further k-points of its own for the field's response, spin-polarised): 28 min on 32 vCPUs (Intel Xeon).", "PBEsol+U single point, 2 runs (30 atoms, 24 k-points, spin-polarised): 17 s each on 4 vCPUs (AMD EPYC).", "PBEsol+U single point (30 atoms, 108 k-points, spin-polarised): 18 s on 16 vCPUs (AMD EPYC).", "PBEsol+U search for the lowest filling of the orbitals (30 atoms, 12 k-points, spin-polarised, light settings): 1.8 min on 4 vCPUs (AMD EPYC).", "PBEsol+U relaxation (30 atoms, 24 k-points, spin-polarised, 7 steps): 22 s on 16 vCPUs (AMD EPYC).", "PBEsol+U single point with band energies, 5 runs (30 atoms, 108 k-points, spin-polarised): from 21 s (bands at 15 k-points) to 46 s (bands at 76 k-points) on 16 vCPUs (AMD EPYC), summing to 2.5 min.", "PBEsol+U DFPT Γ-point phonons, permittivity and Born charges with their ground state (30 atoms, 45 k-points, further k-points of its own for the field's response, spin-polarised): 7.2 min on 16 vCPUs (Intel Xeon).", "Together these used 61 vCPU-hours."]}}